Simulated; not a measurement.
{"formula": "TlAgScBr6", "space_group": "C2", "property": "magnetic ordering temperature, exchange couplings and magnons", "method": {"name": "r²SCAN+rVV10 fit to collinear orders' energies, with a classical Monte Carlo", "program": "The DFT code and UppASD 6.0.2", "known_error": "Our tests had too few crystals with such spins to give its error."}, "notes": ["These values belong to the calculated collinear order, which may well not be the real one, and another order would have others.", "The couplings are from the energies of collinear orders, with the relaxed crystal held. 12 runs were made, in cells of up to 36 atoms. The k-meshes have 18 to 45 points.", "The Curie–Weiss temperature is much rougher than an ordering temperature, and can have the wrong sign where couplings compete.", "With the same couplings, quantum spins S would have mean-field and Curie–Weiss temperatures (S + 1)/S times as large as these classical ones.", "The values leave out spin–orbit coupling.", "The remaining notes are on the crystal's structure and ground state.", "r²SCAN+rVV10 can choose the wrong magnetic order, or give one to a crystal that really has none."], "caution": "Some of these results are doubtful; see the notes after them.", "structure": {"cell": {"a": 7.268, "b": 11.645, "c": 6.813, "beta": 94.7}, "sites": [["Tl", "2a", 0, 0, 0], ["Ag", "2b", 0, 0.3236, 0.5], ["Sc", "2b", 0, 0.6678, 0.5], ["Br", "4c", 0.1245, 0.4907, 0.7321], ["Br", "4c", 0.1741, 0.8041, 0.7495], ["Br", "4c", 0.2001, 0.1684, 0.7035]], "relaxed_in": "r²SCAN+rVV10", "starting_structure": "a calculated one from the Alexandria database"}, "values": {"neel_temperature_K": null}, "ground_state": {"method": "r²SCAN+rVV10", "program": "dft", "energy_above_hull_meV_per_atom": 63, "magnetic_order": "antiferromagnetic"}, "notes_on_the_results": {"notes": ["The fit is too poor for any of the figures below to be given as a value. Such a misfit comes from couplings of more than two spins, from orbitals that are filled differently in different orders, or from longer couplings than could be fitted.", "They are fitted to E = −Σ J e·e over pairs of unit vectors, so a positive J favours parallel spins. There are 3 couplings, out to 7.3 Å, which take in those of longer bonds. Of the couplings, 2 are too small to tell from none, and taken as none. The fit misses the energies by 7.0 meV per spin, where those energies span 22 meV per spin. The spins are Ag 1.0 μB, as their shares of the net moment when all are parallel. Divalent silver is like divalent copper, for which KCuF₃ came out over four times too warm, and it has hardly been tested here.", "The chief couplings in meV, each with the first atom's number of such neighbours and how their spins lie: Ag–Ag −5.11 (2 at 6.81 Å, opposed).", "All of one atom's couplings add up to: Ag +10.2 meV. In such a sum each counts as positive where it favours this order. In the model, parallel spins lie 10 meV per spin above this order, with the structure held.", "In the model this order is stable against every small turn, so no spiral, canting or other order lies lower.", "In a classical Monte Carlo (UppASD) it orders at 1.3 K, against 40 K in mean field. Its couplings of over a twentieth of the strongest join the spins only into chains. The Monte Carlo's figure then rests on what little holds the order together, and on the shape of the sample that was simulated, so it isn't given as a value. Whether and where the real crystal orders would also depend on quantum fluctuations and on the anisotropy, which is left out. The Curie–Weiss temperature is −40 K for these classical spins.", "Magnons, by UppASD's linear spin-wave theory without anisotropy: their band is 21 meV wide, and long waves travel at 22 km/s in the fastest direction. The long waves' speed in the slowest direction couldn't be settled.", "The remaining notes are on the crystal's structure and ground state.", "In r²SCAN+rVV10, a gap as narrow as this crystal's is often half the real one, or less."]}, "run_times": {"this_property": ["r²SCAN+rVV10 single point, 12 runs (spin-polarised): from 15 s (18 atoms, 32 k-points) to 63 s (36 atoms, 18 k-points) on 16 vCPUs (Intel Xeon), summing to 6.2 min.", "UppASD, classical Heisenberg Monte Carlo temperature scan with the model's ground state and spin waves (2 spins and 2 couplings per cell, supercells of some thousands of spins): 22 s on 16 vCPUs (AMD EPYC).", "Together these used 1.7 vCPU-hours."]}}